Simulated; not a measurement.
{"formula": "YV2Fe5Co5", "space_group": "Imm2", "property": "magnetocrystalline anisotropy and orbital moments", "method": {"name": "r²SCAN with spin–orbit coupling, in the projected form, by second variation, summed by tetrahedra, without the spins' canting", "program": "dft", "known_error": "On 20 ferromagnetic metals in our tests, given their measured structures and orders, it had the measured easy direction for 16 and the anisotropy constant within a factor of two for 10, but another order can reverse its sign. r²SCAN has no unique form for spins that can tilt. On 60 random magnets with small cells, in the DFT code but with smearing, older PAW data and coarser k-meshes, the spin–orbit part in its multicollinear form, which we trust less, differed from the projected form's by a median of 21%, and had the other sign for 6."}, "notes": ["The anisotropy is for 0 K, and includes the dipolar energy. We haven't tested the orbital moments against measurements.", "The remaining notes are on the crystal's structure and ground state.", "r²SCAN puts the magnetic metals Cr, Fe and Co too low in energy beside many of their compounds, so one that has been made can seem unstable, most of all where that element is among its competing phases.", "r²SCAN can give a metal moments that are too large, or that the real one lacks, and can choose the wrong order."], "caution": "Some of these results are doubtful; see the notes after them.", "structure": {"cell": {"a": 4.695, "b": 8.495, "c": 8.431}, "sites": [["Y", "2a", 0, 0, 0], ["V", "2a", 0, 0, 0.3594], ["V", "2a", 0, 0, 0.6405], ["Fe", "2b", 0, 0.5, 0.2765], ["Fe", "8e", 0.2487, 0.2537, 0.746], ["Co", "2b", 0, 0.5, 0.7203], ["Co", "4d", 0, 0.2714, 0.4932], ["Co", "4d", 0, 0.363, 1.0003]], "relaxed_in": "r²SCAN", "starting_structure": "a calculated one from the Materials Project"}, "values": {"anisotropy_constant_MJ_per_m3": 0.088, "anisotropy_energy_meV_per_magnetic_atom": 0.0077, "easy_axis": "c", "hard_axis": "a", "direction_is_clear_of_the_k_point_error": false, "spin_magnetisation_T": 1.18, "orbital_moments_μB": {"spins along c": {"Y": -0.014, "V1": -0.038, "V2": -0.036, "Fe1": 0.062, "Fe2": 0.053, "Co1": 0.085, "Co2": 0.089, "Co3": 0.098}, "spins along b": {"Y": -0.012, "V1": -0.031, "V2": -0.029, "Fe1": 0.052, "Fe2": 0.056, "Co1": 0.076, "Co2": 0.088, "Co3": 0.11}}}, "ground_state": {"method": "r²SCAN", "program": "dft", "energy_above_hull_meV_per_atom": 150, "magnetic_order": "ferrimagnetic"}, "notes_on_the_results": {"notes": ["In the calculated order, spins are parallel out to 2.47 Å, and opposed in all of the Co2–V1 pairs at 2.57 Å and in none of the Co3–Fe2 pairs at 2.58 Å. An element's sites are numbered as they come in the structure. The real crystal's pattern can be another.", "Spin–orbit coupling is added to the collinear state by second variation. In r²SCAN the spin moments within atomic spheres are Y −0.26, V1 −1.21, V2 −1.47, Fe1 2.80, Fe2 2.61, Co1 1.64, Co2 1.73, Co3 1.99 μB. The magnetic atoms are taken to be those of V1, V2, Fe1, Fe2, Co1, Co2 and Co3.", "The easiest direction comes out as c. Spins along b cost 0.0077 meV per magnetic atom more, and along a, the hardest, 0.0208. The barrier between the first two is K = 0.088 MJ/m³, to within about 0.056 from the k-points and how they are summed. K is too near its error, so which direction is easier isn't settled.", "In meV per magnetic atom, the energy along b less that along c is made of −0.0168 from spin–orbit coupling in second variation with smearing, −0.0018 from removing the smearing and +0.0262 from the dipolar fields between the atoms (without a sample's shape). Half the change in each element's spin–orbit energy is Y +0.0062, V +0.0125, Fe +0.0037, Co −0.0383. That splits what two elements cause together equally between them, and would add up to the first part if second order were exact.", "Orbital moments are means over a site's atoms, projected on orthogonalised (Löwdin) atomic orbitals, in second variation, and positive where parallel to the atom's spin.", "The anisotropy field 2|K|/M would be 0.188 T and the hardness 0.28, but no field, magnetic hardness or energy product is given as a value, since K's sign isn't settled.", "The dipolar part is summed over the spin density of the run without spin–orbit coupling. It leaves out each atom's field on itself, taking an atom to be all the points that lie nearest to it. With touching spheres as the atoms, it would be +0.0271 meV per magnetic atom, in place of +0.0262.", "In its projected form, r²SCAN sees the spin density only along the direction that is being tested, so a tilt of the spins away from that direction has no exchange field. Symmetry lets the spins cant when they lie along some of these directions. The projected form leaves out the energy of that canting, which can exceed the whole anisotropy, and reverse its sign.", "The finest k-mesh has 3,000 points. The directions' energies are summed on it by tetrahedra, which have no smearing but converge more slowly with the k-mesh. The density, the spin and orbital moments and the elements' shares have a Gaussian smearing of 0.1 eV. The PAW data and the cutoff, of 561 eV, are the defaults of the DFT code."]}, "run_times": {"this_property": ["r²SCAN single point (13 atoms, 375 k-points, spin-polarised): 87 s on 8 vCPUs (Intel Xeon).", "NumPy and SciPy, dipolar sum over the spin density: 7 s on 8 vCPUs (Intel Xeon).", "r²SCAN single point with force-theorem magnetic anisotropy, continued from the converged state (13 atoms, 375 k-points, 3,000-point k-mesh for the non-self-consistent bands, spin-polarised): 13 min on 8 vCPUs (Intel Xeon).", "Together these used 1.9 vCPU-hours."]}}